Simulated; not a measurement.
{"formula": "Ag6AuGa", "space_group": "P4/mmm", "property": "orbital make-up of the electronic states", "method": {"name": "r²SCAN, with Löwdin's projections of the states", "program": "our DFT code", "known_error": "In our tests on 61 crystals, our DFT code and VASP agreed within 0.05 eV on a centre and 1 point on a share nine times in ten, but another choice of orbitals often changes a share by 10 to 60% of itself, and typically moves a centre by 0.1 eV, or by 0.3 for an early metal's d and 0.7 for a metal's p."}, "notes": ["Our DFT code projects the states on free atoms' orbitals, made orthogonal by Löwdin's method, and our own script averages over energy, so counts and shares are approximate.", "A shell's centre is the mean energy of the middle 80% of its filled states, over all its element's atoms, and its marks are the means around their 10% and 90% points. Its count includes its share of the bonds, so a formally empty shell has one too.", "Energies are from the Fermi level, and states are counted down to −12 eV, or −17 for Ga 4s and Ga 4p. A shell may have gaps between its marks, so its centre is a mean and needn't be a level. Weight in a distant band can pull a mark far out, and the centre too.", "Densities of states are of both spins, and are converged to about 5%, except beside narrow peaks and in dips. Those at the Fermi level are averaged over about 0.1 eV, so beside a steep edge they take in its tail.", "These states are calculated without spin–orbit coupling, which would split Au 5d."], "caution": "Some of these results are doubtful; see the notes after them.", "values": {"filled_shells": {"Ag 4d": {"electrons_per_atom": 9.8, "centre_eV": -4.92, "lower_mark_eV": -6.3, "upper_mark_eV": -3.5}, "Au 5d": {"electrons_per_atom": 9.8, "centre_eV": -4.32, "lower_mark_eV": -6.2, "upper_mark_eV": -3.0}, "Ga 4s": {"electrons_per_atom": 1.5, "centre_eV": -6.37, "lower_mark_eV": -8.7, "upper_mark_eV": -1.3}, "Ga 4p": {"electrons_per_atom": 2.6, "centre_eV": -3.31, "lower_mark_eV": -6.5, "upper_mark_eV": -0.4}}, "states_at_the_fermi_level_per_eV_per_atom": 0.25, "mean_states_per_eV_per_atom_in_ranges_from_the_fermi_level": {"−1.5 to 0 eV": 0.27, "−0.3 to 0 eV": 0.29, "0 to 0.3 eV": 0.25, "0 to 1.5 eV": 0.27}, "shares_at_the_fermi_level_percent": {"Ga 4p": 27, "Ag 4d": 14, "Ga 4s": 5, "Au 5d": 3, "the rest": 51}, "states_at_the_fermi_level_per_eV_per_atom_of_its_element": {"Ag 4d": 0.046, "Au 5d": 0.062, "Ga 4s": 0.11, "Ga 4p": 0.53}}, "structure": {"cell": {"a": 5.838, "c": 4.024}, "sites": [["Ag", "2e", 0, 0.5, 0.5], ["Ag", "4j", 0.2531, 0.2531, 0], ["Au", "1b", 0, 0, 0.5], ["Ga", "1d", 0.5, 0.5, 0.5]], "relaxed_in": "r²SCAN", "starting_structure": "a calculated one from the Alexandria database"}, "ground_state": {"method": "r²SCAN", "program": "our DFT code", "energy_above_hull_meV_per_atom": 39, "magnetic_order": "none"}, "notes_on_the_results": {"notes": ["Within 1.5 eV of the Fermi level the density of states, per eV and atom and averaged over about 0.1 eV, is highest (0.34) at −0.30 eV. Within 1.5 eV of the Fermi level it is lowest (0.21) at −0.65 eV.", "The rest of the states lies in shells that aren't named, such as most elements' outer s, or in no orbital, as between the atoms. At the Fermi level it is so large that the named shells are a poor description. Most metals' empty p shells aren't projected on, so their neighbours' counts and shares take in part of that weight."]}, "run_times": {"this_property": ["Our DFT code, r²SCAN single point with density of states (8 atoms, 324 k-points, 1,936-point k-mesh for the density of states): 52 s on 4 vCPUs (AMD EPYC)."]}}